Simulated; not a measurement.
{"formula": "La3YO6", "space_group": "R-3", "property": "electronic permittivity and Born charges", "method": {"name": "HSE06 perturbation theory, with the ions held, on the structure from r²SCAN", "program": "dft", "known_error": "In our tests of HSE06 on 19 crystals without moments, the electronic permittivity was typically 2% from the measured one, and at worst 35% too low."}, "notes": ["The indices and the reflectance, at normal incidence, hold well below the gap and above the vibrations, and the polarisability is by Clausius and Mossotti's relation. A single permittivity is a mean over directions, and the single index and the reflectance follow from the mean electronic permittivity. The principal indices are listed lowest first, and the birefringence is their spread.", "Tensors have x along a and y in the plane of a and b, and a Born tensor is that of the atom at its site's listed position, with a row for each direction of the field. An element's sites are numbered in the structure's order.", "The structure's stability wasn't tested in HSE06.", "The remaining notes are on the crystal's structure and ground state.", "The gap in r²SCAN is typically 20 to 30% too narrow, by our tests."], "caution": "Some of these results are doubtful; see the notes after them.", "structure": {"cell": {"a": 10.145, "c": 11.786}, "sites": [["La", "18f", 0.0384, 0.2661, 0.2089], ["Y", "3a", 0, 0, 0], ["Y", "3b", 0, 0, 0.5], ["O", "18f", 0.0273, 0.1845, 0.8776], ["O", "18f", 0.0304, 0.2122, 0.4057]], "relaxed_in": "r²SCAN", "starting_structure": "a calculated one from the Alexandria database"}, "values": {"electronic_permittivity": 3.7, "refractive_index": 1.92, "principal_refractive_indices": [1.906, 1.931, 1.931], "birefringence": 0.025, "reflectance_below_the_gap": 0.1, "electronic_polarisability_Å3_per_formula_unit": 19.8, "electronic_permittivity_tensor": [[3.73, 0, 0], [0, 3.73, 0], [0, 0, 3.63]], "born_charges_e": [{"site": "La", "mean": 3.9, "tensor": [[4.23, 0.11, 0.17], [0.14, 3.71, 0.1], [0.18, -0.06, 3.76]]}, {"site": "Y1", "mean": 3.74, "tensor": [[3.4, 0, 0], [0, 3.4, 0], [0, 0, 4.43]]}, {"site": "Y2", "mean": 3.73, "tensor": [[4.15, 0.14, 0], [-0.14, 4.15, 0], [0, 0, 2.89]]}, {"site": "O1", "mean": -2.59, "tensor": [[-2.83, 0.07, -0.12], [0.07, -2.97, 0.29], [-0.12, 0.27, -1.97]]}, {"site": "O2", "mean": -2.56, "tensor": [[-2.29, -0.07, -0.03], [-0.05, -2.37, 0.26], [0.04, 0.29, -3.01]]}]}, "ground_state": {"method": "r²SCAN", "program": "dft", "energy_above_hull_meV_per_atom": 4, "magnetic_order": "none"}, "notes_on_the_results": {"notes": ["The field's k-mesh was a little too coarse. So HSE06's response is corrected by two thirds of the change that r²SCAN shows from that mesh to a converged one, since HSE06's electronic permittivity changed by about that share in our tests. Uncorrected, the mean electronic permittivity is 3.68.", "The remaining notes are on the crystal's structure and ground state.", "Learned potentials relaxed some other structures of this formula and put them higher, and DFT didn't calculate them, so one may still be lower."]}, "run_times": {"this_property": ["HSE06 single point (20 atoms, 2×2×2 k-mesh): 48 s on 16 vCPUs (AMD EPYC).", "HSE06 DFPT permittivity and Born charges with their ground state (20 atoms, 2×2×2 k-mesh): 5.8 min on 16 vCPUs (AMD EPYC).", "r²SCAN DFPT permittivity and Born charges with their ground state, 2 runs (20 atoms): 46 s (2×2×2 k-mesh) and 95 s (32 k-points) on 16 vCPUs (AMD EPYC).", "Together these used 2.4 vCPU-hours."]}}